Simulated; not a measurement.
{"formula": "Cs2RbGe2Cl7", "space_group": "C2/m", "property": "orbital make-up of the electronic states", "method": {"name": "r²SCAN+rVV10, with Löwdin's projections of the states", "program": "our DFT code", "known_error": "In our tests on 61 crystals, our DFT code and VASP agreed within 0.05 eV on a centre and 1 point on a share nine times in ten, but another choice of orbitals often changes a share by 10 to 60% of itself, and typically moves a centre by 0.1 eV, or by 0.3 for an early metal's d and 0.7 for a metal's p."}, "notes": ["Our DFT code projects the states on free atoms' orbitals, made orthogonal by Löwdin's method, and our own script averages over energy, so counts and shares are approximate.", "A shell's centre is the mean energy of the middle 80% of its filled states, over all its element's atoms, and its marks are the means around their 10% and 90% points. Its count includes its share of the bonds, so a formally empty shell has one too.", "Energies are from the valence-band top, and states are counted down to −17 eV. A shell may have gaps between its marks, so its centre is a mean and needn't be a level. Weight in a distant band can pull a mark far out, and the centre too.", "The shares of the highest filled and the lowest empty state are means over any states that are degenerate with them. Those within 0.3 eV can differ, since a flatter band nearby can outweigh that state.", "The rest of the states lies in shells that aren't named, such as most elements' outer s, or in no orbital, as between the atoms. Most metals' empty p shells aren't projected on, so their neighbours' counts and shares take in part of that weight.", "The empty d shell of Cs isn't projected on, so the other atoms' shares take in part of that weight.", "These states are calculated without spin–orbit coupling, which would split Cs 5p and Rb 4p.", "The remaining notes are on the crystal's structure and ground state.", "The gap of a halide in r²SCAN+rVV10 is typically 25 to 35% too narrow, by our tests."], "values": {"filled_shells": {"Cs 5p": {"electrons_per_atom": 6.0, "centre_eV": -8.26, "lower_mark_eV": -8.3, "upper_mark_eV": -8.1}, "Rb 4p": {"electrons_per_atom": 6.0, "centre_eV": -10.94, "lower_mark_eV": -11.0, "upper_mark_eV": -10.9}, "Ge 4s": {"electrons_per_atom": 1.9, "centre_eV": -6.49, "lower_mark_eV": -11.4, "upper_mark_eV": -1.0}, "Ge 4p": {"electrons_per_atom": 1.6, "centre_eV": null, "lower_mark_eV": null, "upper_mark_eV": -2.1}, "Cl 3p": {"electrons_per_atom": 5.5, "centre_eV": -3.35, "lower_mark_eV": -5.4, "upper_mark_eV": -2.3}}, "shares_within_0.3_eV_of_the_valence_band_top_percent": {"Cl 3p": 50, "Ge 4s": 33, "Ge 4p": 14, "the rest": 3}, "shares_within_0.3_eV_of_the_conduction_band_bottom_percent": {"Ge 4p": 74, "Cl 3p": 9, "Ge 4s": 1, "the rest": 16}, "shares_of_the_highest_filled_state_percent": {"Cl 3p": 51, "Ge 4s": 34, "Ge 4p": 12, "the rest": 2}, "shares_of_the_lowest_empty_state_percent": {"Ge 4p": 78, "Cl 3p": 6, "the rest": 16}}, "structure": {"cell": {"a": 7.438, "b": 7.515, "c": 14.026, "beta": 103.8}, "sites": [["Cs", "4i", 0.1828, 0, 0.3612], ["Rb", "2a", 0, 0, 0], ["Ge", "4i", 0.3924, 0, 0.8061], ["Cl", "2b", 0, 0.5, 0], ["Cl", "4i", 0.2954, 0, 0.612], ["Cl", "8j", 0.1761, 0.2302, 0.8167]], "relaxed_in": "r²SCAN+rVV10", "starting_structure": "a calculated one from the Alexandria database"}, "ground_state": {"method": "r²SCAN+rVV10", "program": "our DFT code", "energy_above_hull_meV_per_atom": 26, "magnetic_order": "none"}, "notes_on_the_results": {"notes": ["Part of Ge 4p lies far down, among the s bands, which pull its lower mark down to −15.9 eV, and can pull its centre too, which comes out at −6.21 eV, so neither is given as a value.", "The highest energy at which Cs 5p holds most of the states is −8.13 eV, with no empty range between that and the next filled states. The highest energy at which Rb 4p holds most of the states is −10.88 eV, and the next band begins 1.45 eV above that."]}, "run_times": {"this_property": ["Our DFT code, r²SCAN+rVV10 single point with density of states (12 atoms, 75 k-points, 484-point k-mesh for the density of states): 22 s on 16 vCPUs (Intel Xeon)."]}}